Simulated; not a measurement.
{"formula": "Ba2Pt4Sn3Bi", "space_group": "P-4m2", "property": "Mössbauer parameters", "of": {"nucleus": "119Sn"}, "method": {"name": "r²SCAN", "program": "dft", "known_error": "In our tests its isomer shifts missed 27 measured ones by 0.12 mm/s on average, and its splittings were typically a quarter off, and too large for tin(II)."}, "notes": ["The parameters are for atoms at rest. Velocities are for the γ ray of 23.87 keV. The splitting has the sign of eQVzz, for the excited level's tabulated quadrupole moment Q of −132 mb (Stone, IAEA, INDC(NDS)-0833, 2021). A site's number counts its element's sites in the structure's order.", "The isomer shift is against CaSnO₃ or SnO₂, from the density at the nucleus by a straight line that is fitted to the measured shifts of 27 sites. How well it ranks similar crystals hasn't been tested.", "Spin–orbit coupling is left out, which can move the gradients at and beside Pt, Sn and Bi. In our tests it moved some heavy elements' by next to nothing, and Bi's in Bi₂Se₃ by over half."], "values": {"sites": {"Sn1": {"isomer_shift_mm_per_s": 2.05, "quadrupole_splitting_mm_per_s": 1.02, "Vzz_1e21_V_per_m2": -12.3, "asymmetry": 0, "Vzz_axis": "along c"}, "Sn2": {"isomer_shift_mm_per_s": 1.76, "quadrupole_splitting_mm_per_s": 0.44, "Vzz_1e21_V_per_m2": -5.33, "asymmetry": 0.1, "Vzz_axis": "along c (towards a neighbouring Pt)"}}, "mean_isomer_shift_mm_per_s": 1.86}, "structure": {"cell": {"a": 4.859, "c": 10.528}, "sites": [["Ba", "2g", 0, 0.5, 0.2446], ["Pt", "1a", 0, 0, 0], ["Pt", "1b", 0.5, 0.5, 0], ["Pt", "2g", 0, 0.5, 0.6302], ["Sn", "1c", 0.5, 0.5, 0.5], ["Sn", "2g", 0, 0.5, 0.8858], ["Bi", "1d", 0, 0, 0.5]], "relaxed_in": "r²SCAN", "starting_structure": "a calculated one from the Alexandria database"}, "ground_state": {"method": "r²SCAN", "program": "dft", "energy_above_hull_meV_per_atom": 21, "magnetic_order": "none"}, "notes_on_the_results": {"notes": ["By Löwdin's projections, Sn1's valence shell holds 1.48 s and 2.63 p electrons, of which the p orbital along the axis of Vzz holds 1.00 electrons, and the two across it 0.82 each on average; Sn2's valence shell holds 1.41 s and 2.71 p electrons, of which the p orbital along the axis of Vzz holds 0.95 electrons, and the two across it 0.88 each on average. These counts move charge from anions to cations, so they compare only between sites with like neighbours, and to about 0.03 electron. In our tests an imbalance of under 0.2 electron followed the gradient poorly. In a few test crystals an s electron was worth about +3.6 mm/s of shift, and a p electron −0.4."]}, "run_times": {"this_property": ["r²SCAN single point with electric field gradients (10 atoms, 1,568 k-points): 26 s on 16 vCPUs (AMD EPYC).", "r²SCAN single point with electric field gradients (10 atoms, 726 k-points): 52 s on 4 vCPUs (AMD EPYC).", "r²SCAN single point (10 atoms, 384 k-points): 49 s on 4 vCPUs (AMD EPYC).", "Together these used 14 vCPU-minutes."]}}